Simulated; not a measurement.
{"formula": "CuRu2(P2O7)2", "space_group": "P-1", "property": "shifts of the vibrations at Γ with pressure", "method": {"name": "harmonic modes at Γ, from force constants by displacements in r²SCAN, in cells with 2% less and more volume, with the shape and atoms relaxed, in the same magnetic order", "program": "The DFT code, with our own scripts for the modes and their slopes", "known_error": "In our only test on a metal, Sb, the slope was nearly twice the measured one, while in 14 insulators without moments, half of 62 measured slopes, all under 10 cm⁻¹ per GPa, were met within 0.4."}, "notes": ["A Grüneisen parameter is −d ln ν/d ln V, and a slope is that times the frequency over the bulk modulus, both at zero pressure and 0 K.", "In our tests, two codes' Grüneisen parameters differed by up to 0.15 for lines above 170 cm⁻¹, and mostly by up to 0.4 for those from 90 to 150, and none under 90 was compared. For a line near 90 cm⁻¹ that pressure softens fast, they were −5.9 and −4.4.", "The cell's angles change too, so the axes' changes needn't add up to the volume's.", "The k-points can move a metal's low modes far: in our tests a denser mesh raised one by half in one metal, and made a large imaginary one real in another.", "The remaining notes are on the crystal's structure and ground state.", "r²SCAN binds monovalent Cu in oxides too weakly against divalent Cu and the metal, by about 0.1 eV for each Cu atom in our test against measurement. So it makes Cu₂O unstable against CuO and Cu, though the real one is stable.", "Without a U, r²SCAN can turn an insulating oxide or halide with moments into a metal.", "r²SCAN can give a metal moments that are too large, or that the real one lacks, and can choose the wrong order."], "caution": "Some of these results are doubtful; see the notes after them.", "structure": {"cell": {"a": 4.82, "b": 6.767, "c": 8.178, "alpha": 92.75, "beta": 92.12, "gamma": 107.6}, "sites": [["Cu", "1a", 0, 0, 0], ["Ru", "1b", 0, 0, 0.5], ["Ru", "1e", 0.5, 0.5, 0], ["P", "2i", 0.0363, 0.66, 0.7695], ["P", "2i", 0.3833, 0.7471, 0.3134], ["O", "2i", 0.1467, 0.8473, 0.6707], ["O", "2i", 0.1241, 0.2858, 0.0804], ["O", "2i", 0.1772, 0.8804, 0.3216], ["O", "2i", 0.1961, 0.5125, 0.343], ["O", "2i", 0.2802, 0.5753, 0.817], ["O", "2i", 0.3839, 0.2151, 0.5496], ["O", "2i", 0.4869, 0.751, 0.1389]], "relaxed_in": "r²SCAN", "starting_structure": "a calculated one from the Materials Project"}, "values": {"highest_mode_slope_cm-1_per_GPa": null, "highest_mode_gruneisen_parameter": null, "least_gruneisen_parameter_of_modes_from_50_cm-1": null, "modes": [{"frequency_cm-1": 54, "symmetry": "Au", "allowed_in": "infrared", "gruneisen_parameter": -1.4, "slope_cm-1_per_GPa": -1.2, "kinetic_energy_and_motion": "Cu 86%"}, {"frequency_cm-1": 86, "symmetry": "Au", "allowed_in": "infrared", "gruneisen_parameter": -1.4, "slope_cm-1_per_GPa": -1.9, "kinetic_energy_and_motion": "Cu 81%"}, {"frequency_cm-1": 87, "symmetry": "Ag", "allowed_in": "Raman", "gruneisen_parameter": null, "slope_cm-1_per_GPa": null, "kinetic_energy_and_motion": "O 83%, P 17%"}, {"frequency_cm-1": 104, "symmetry": "Ag", "allowed_in": "Raman", "gruneisen_parameter": null, "slope_cm-1_per_GPa": null, "kinetic_energy_and_motion": "O 75%, P 25%"}, {"frequency_cm-1": 124, "symmetry": "Ag", "allowed_in": "Raman", "gruneisen_parameter": 2.5, "slope_cm-1_per_GPa": 4.8, "kinetic_energy_and_motion": "O 91%"}, {"frequency_cm-1": 146, "symmetry": "Au", "allowed_in": "infrared", "gruneisen_parameter": 0.1, "slope_cm-1_per_GPa": 0.2, "kinetic_energy_and_motion": "O 51%, Ru 36%"}, {"frequency_cm-1": 159, "symmetry": "Au", "allowed_in": "infrared", "gruneisen_parameter": -0.6, "slope_cm-1_per_GPa": -1.4, "kinetic_energy_and_motion": "O 35%, Cu 35%, Ru 23%"}, {"frequency_cm-1": 174, "symmetry": "Ag", "allowed_in": "Raman", "gruneisen_parameter": 0.16, "slope_cm-1_per_GPa": 0.4, "kinetic_energy_and_motion": "O 83%, P 17%"}, {"frequency_cm-1": 179, "symmetry": "Ag", "allowed_in": "Raman", "gruneisen_parameter": 1.34, "slope_cm-1_per_GPa": 3.7, "kinetic_energy_and_motion": "O 84%, P 16%"}, {"frequency_cm-1": 181, "symmetry": "Au", "allowed_in": "infrared", "gruneisen_parameter": 1.26, "slope_cm-1_per_GPa": 3.5, "kinetic_energy_and_motion": "O 50%, Ru 32%"}, {"frequency_cm-1": 199, "symmetry": "Au", "allowed_in": "infrared", "gruneisen_parameter": null, "slope_cm-1_per_GPa": null, "kinetic_energy_and_motion": "O 69%, Ru 22%; bends P₂O₇ groups"}, {"frequency_cm-1": 206, "symmetry": "Ag", "allowed_in": "Raman", "gruneisen_parameter": 0.64, "slope_cm-1_per_GPa": 2.0, "kinetic_energy_and_motion": "O 79%, P 21%"}, {"frequency_cm-1": 212, "symmetry": "Au", "allowed_in": "infrared", "gruneisen_parameter": 0.46, "slope_cm-1_per_GPa": 1.5, "kinetic_energy_and_motion": "Ru 48%, O 47%"}, {"frequency_cm-1": 227, "symmetry": "Au", "allowed_in": "infrared", "gruneisen_parameter": 0.46, "slope_cm-1_per_GPa": 1.6, "kinetic_energy_and_motion": "O 74%; turns P₂O₇ groups"}, {"frequency_cm-1": 240, "symmetry": "Au", "allowed_in": "infrared", "gruneisen_parameter": 0.09, "slope_cm-1_per_GPa": 0.3, "kinetic_energy_and_motion": "O 66%, Ru 26%"}, {"frequency_cm-1": 249, "symmetry": "Ag", "allowed_in": "Raman", "gruneisen_parameter": 0.23, "slope_cm-1_per_GPa": 0.9, "kinetic_energy_and_motion": "O 86%; bends P₂O₇ groups"}, {"frequency_cm-1": 257, "symmetry": "Au", "allowed_in": "infrared", "gruneisen_parameter": 0.24, "slope_cm-1_per_GPa": 0.9, "kinetic_energy_and_motion": "O 43%, Ru 37%"}, {"frequency_cm-1": 264, "symmetry": "Au", "allowed_in": "infrared", "gruneisen_parameter": 1.07, "slope_cm-1_per_GPa": 4.4, "kinetic_energy_and_motion": "O 58%, Ru 39%"}, {"frequency_cm-1": 286, "symmetry": "Au", "allowed_in": "infrared", "gruneisen_parameter": 0.46, "slope_cm-1_per_GPa": 2.0, "kinetic_energy_and_motion": "O 55%, Ru 34%"}, {"frequency_cm-1": 299, "symmetry": "Ag", "allowed_in": "Raman", "gruneisen_parameter": 2.32, "slope_cm-1_per_GPa": 10.8, "kinetic_energy_and_motion": "O 83%, P 17%"}, {"frequency_cm-1": 300, "symmetry": "Au", "allowed_in": "infrared", "gruneisen_parameter": 1.51, "slope_cm-1_per_GPa": 7.0, "kinetic_energy_and_motion": "Ru 42%, O 41%"}, {"frequency_cm-1": 339, "symmetry": "Ag", "allowed_in": "Raman", "gruneisen_parameter": 0.33, "slope_cm-1_per_GPa": 1.8, "kinetic_energy_and_motion": "O 82%, P 18%; bends P₂O₇ groups"}, {"frequency_cm-1": 369, "symmetry": "Ag", "allowed_in": "Raman", "gruneisen_parameter": 0.45, "slope_cm-1_per_GPa": 2.6, "kinetic_energy_and_motion": "O 92%; bends P₂O₇ groups"}, {"frequency_cm-1": 370, "symmetry": "Au", "allowed_in": "infrared", "gruneisen_parameter": 0.5, "slope_cm-1_per_GPa": 2.9, "kinetic_energy_and_motion": "O 63%, P 16%; bends P₂O₇ groups"}, {"frequency_cm-1": 377, "symmetry": "Ag", "allowed_in": "Raman", "gruneisen_parameter": 0.54, "slope_cm-1_per_GPa": 3.1, "kinetic_energy_and_motion": "O 90%; bends P₂O₇ groups"}, {"frequency_cm-1": 387, "symmetry": "Au", "allowed_in": "infrared", "gruneisen_parameter": 0.76, "slope_cm-1_per_GPa": 4.6, "kinetic_energy_and_motion": "O 66%, Ru 24%; bends P₂O₇ groups"}, {"frequency_cm-1": 394, "symmetry": "Au", "allowed_in": "infrared", "gruneisen_parameter": 0.96, "slope_cm-1_per_GPa": 5.9, "kinetic_energy_and_motion": "O 63%, Ru 23%; bends P₂O₇ groups"}, {"frequency_cm-1": 407, "symmetry": "Au", "allowed_in": "infrared", "gruneisen_parameter": 0.59, "slope_cm-1_per_GPa": 3.7, "kinetic_energy_and_motion": "O 78%; bends P₂O₇ groups"}, {"frequency_cm-1": 437, "symmetry": "Ag", "allowed_in": "Raman", "gruneisen_parameter": 0.18, "slope_cm-1_per_GPa": 1.2, "kinetic_energy_and_motion": "O 81%, P 19%; bends P₂O₇ groups"}, {"frequency_cm-1": 459, "symmetry": "Au", "allowed_in": "infrared", "gruneisen_parameter": 0.53, "slope_cm-1_per_GPa": 3.8, "kinetic_energy_and_motion": "O 77%, P 21%; bends P₂O₇ groups"}, {"frequency_cm-1": 463, "symmetry": "Ag", "allowed_in": "Raman", "gruneisen_parameter": 1.08, "slope_cm-1_per_GPa": 7.8, "kinetic_energy_and_motion": "O 96%; bends P₂O₇ groups"}, {"frequency_cm-1": 475, "symmetry": "Ag", "allowed_in": "Raman", "gruneisen_parameter": 0.74, "slope_cm-1_per_GPa": 5.5, "kinetic_energy_and_motion": "O 74%, P 26%; bends P₂O₇ groups"}, {"frequency_cm-1": 489, "symmetry": "Au", "allowed_in": "infrared", "gruneisen_parameter": 0.77, "slope_cm-1_per_GPa": 5.8, "kinetic_energy_and_motion": "O 83%; bends P₂O₇ groups"}, {"frequency_cm-1": 495, "symmetry": "Au", "allowed_in": "infrared", "gruneisen_parameter": 0.43, "slope_cm-1_per_GPa": 3.3, "kinetic_energy_and_motion": "O 63%, P 17%, Ru 16%; bends P₂O₇ groups"}, {"frequency_cm-1": 498, "symmetry": "Ag", "allowed_in": "Raman", "gruneisen_parameter": 0.3, "slope_cm-1_per_GPa": 2.3, "kinetic_energy_and_motion": "O 66%, P 34%; bends P₂O₇ groups"}, {"frequency_cm-1": 528, "symmetry": "Au", "allowed_in": "infrared", "gruneisen_parameter": 0.35, "slope_cm-1_per_GPa": 2.9, "kinetic_energy_and_motion": "O 64%, P 26%; bends P₂O₇ groups"}, {"frequency_cm-1": 533, "symmetry": "Ag", "allowed_in": "Raman", "gruneisen_parameter": 0.04, "slope_cm-1_per_GPa": 0.3, "kinetic_energy_and_motion": "O 78%, P 22%; bends P₂O₇ groups"}, {"frequency_cm-1": 557, "symmetry": "Ag", "allowed_in": "Raman", "gruneisen_parameter": 0.62, "slope_cm-1_per_GPa": 5.4, "kinetic_energy_and_motion": "O 68%, P 32%; bends P₂O₇ groups"}, {"frequency_cm-1": 562, "symmetry": "Au", "allowed_in": "infrared", "gruneisen_parameter": 0.24, "slope_cm-1_per_GPa": 2.1, "kinetic_energy_and_motion": "O 74%; bends P₂O₇ groups"}, {"frequency_cm-1": 583, "symmetry": "Au", "allowed_in": "infrared", "gruneisen_parameter": 0.64, "slope_cm-1_per_GPa": 5.8, "kinetic_energy_and_motion": "O 62%, P 30%; bends P₂O₇ groups"}, {"frequency_cm-1": 589, "symmetry": "Ag", "allowed_in": "Raman", "gruneisen_parameter": 0.07, "slope_cm-1_per_GPa": 0.6, "kinetic_energy_and_motion": "O 83%, P 17%; bends P₂O₇ groups"}, {"frequency_cm-1": 611, "symmetry": "Au", "allowed_in": "infrared", "gruneisen_parameter": null, "slope_cm-1_per_GPa": null, "kinetic_energy_and_motion": "O 78%; bends P₂O₇ groups"}, {"frequency_cm-1": 618, "symmetry": "Ag", "allowed_in": "Raman", "gruneisen_parameter": 0.26, "slope_cm-1_per_GPa": 2.5, "kinetic_energy_and_motion": "O 66%, P 34%; bends P₂O₇ groups"}, {"frequency_cm-1": 647, "symmetry": "Au", "allowed_in": "infrared", "gruneisen_parameter": 0.31, "slope_cm-1_per_GPa": 3.1, "kinetic_energy_and_motion": "O 66%, P 26%; bends P₂O₇ groups"}, {"frequency_cm-1": 753, "symmetry": "Au", "allowed_in": "infrared", "gruneisen_parameter": 0.09, "slope_cm-1_per_GPa": 1.0, "kinetic_energy_and_motion": "P 51%, O 47%; stretches P–O symmetrically"}, {"frequency_cm-1": 760, "symmetry": "Ag", "allowed_in": "Raman", "gruneisen_parameter": 0.07, "slope_cm-1_per_GPa": 0.8, "kinetic_energy_and_motion": "O 52%, P 48%; stretches P–O symmetrically"}, {"frequency_cm-1": 913, "symmetry": "Ag", "allowed_in": "Raman", "gruneisen_parameter": 0.44, "slope_cm-1_per_GPa": 6.2, "kinetic_energy_and_motion": "O 75%, P 25%; stretches P–O"}, {"frequency_cm-1": 920, "symmetry": "Au", "allowed_in": "infrared", "gruneisen_parameter": 0.3, "slope_cm-1_per_GPa": 4.3, "kinetic_energy_and_motion": "O 80%, P 20%; stretches P–O"}, {"frequency_cm-1": 969, "symmetry": "Au", "allowed_in": "infrared", "gruneisen_parameter": 0.29, "slope_cm-1_per_GPa": 4.4, "kinetic_energy_and_motion": "O 73%, P 26%; stretches P–O"}, {"frequency_cm-1": 982, "symmetry": "Ag", "allowed_in": "Raman", "gruneisen_parameter": 0.37, "slope_cm-1_per_GPa": 5.7, "kinetic_energy_and_motion": "O 77%, P 23%; stretches P–O antisymmetrically"}, {"frequency_cm-1": 994, "symmetry": "Au", "allowed_in": "infrared", "gruneisen_parameter": 0.17, "slope_cm-1_per_GPa": 2.6, "kinetic_energy_and_motion": "O 59%, P 41%; stretches P–O antisymmetrically"}, {"frequency_cm-1": 1009, "symmetry": "Ag", "allowed_in": "Raman", "gruneisen_parameter": 0.21, "slope_cm-1_per_GPa": 3.4, "kinetic_energy_and_motion": "O 64%, P 36%; stretches P–O antisymmetrically"}, {"frequency_cm-1": 1033, "symmetry": "Au", "allowed_in": "infrared", "gruneisen_parameter": 0.32, "slope_cm-1_per_GPa": 5.1, "kinetic_energy_and_motion": "O 79%, P 21%; stretches P–O antisymmetrically"}, {"frequency_cm-1": 1049, "symmetry": "Ag", "allowed_in": "Raman", "gruneisen_parameter": 0.26, "slope_cm-1_per_GPa": 4.2, "kinetic_energy_and_motion": "O 84%, P 16%; stretches P–O"}, {"frequency_cm-1": 1078, "symmetry": "Au", "allowed_in": "infrared", "gruneisen_parameter": 0.13, "slope_cm-1_per_GPa": 2.2, "kinetic_energy_and_motion": "O 71%, P 29%; stretches P–O antisymmetrically"}, {"frequency_cm-1": 1098, "symmetry": "Ag", "allowed_in": "Raman", "gruneisen_parameter": 0.49, "slope_cm-1_per_GPa": 8.4, "kinetic_energy_and_motion": "O 64%, P 36%; stretches P–O antisymmetrically"}, {"frequency_cm-1": 1105, "symmetry": "Au", "allowed_in": "infrared", "gruneisen_parameter": 0.4, "slope_cm-1_per_GPa": 6.8, "kinetic_energy_and_motion": "O 76%, P 24%; stretches P–O"}, {"frequency_cm-1": 1106, "symmetry": "Ag", "allowed_in": "Raman", "gruneisen_parameter": 0.06, "slope_cm-1_per_GPa": 0.9, "kinetic_energy_and_motion": "O 65%, P 35%; stretches P–O antisymmetrically"}, {"frequency_cm-1": 1117, "symmetry": "Au", "allowed_in": "infrared", "gruneisen_parameter": null, "slope_cm-1_per_GPa": null, "kinetic_energy_and_motion": "O 63%, P 37%; stretches P–O antisymmetrically"}, {"frequency_cm-1": 1137, "symmetry": "Ag", "allowed_in": "Raman", "gruneisen_parameter": null, "slope_cm-1_per_GPa": null, "kinetic_energy_and_motion": "O 78%, P 22%; stretches P–O"}], "bulk_modulus_GPa": 64, "percent_change_of_axes_for_1_percent_of_volume": {"a": 0.36, "b": 0.05, "c": 0.42}}, "ground_state": {"method": "r²SCAN", "program": "dft", "energy_above_hull_meV_per_atom": 18, "magnetic_order": "ferromagnetic"}, "notes_on_the_results": {"notes": ["The lines at 87, 104, 199, 611, 1117 and 1137 cm⁻¹ move too unevenly on the two sides to have a single slope. Squeezing and stretching give Grüneisen parameters of 5.59 and −1.25 at 87 cm⁻¹; 0.86 and −1.39 at 104 cm⁻¹; −0.14 and −1.00 at 199 cm⁻¹; −0.13 and 0.14 at 611 cm⁻¹; −0.19 and −0.04 at 1117 cm⁻¹; 0.02 and 0.16 at 1137 cm⁻¹. Any other figure for such a line is the mean of the two sides', and counts as no value.", "If it's really a metal, free electrons largely hide the infrared lines.", "In its harmonic spectrum, by frozen waves, a mode at Γ or on the zone's boundary is too soft, beside the calculation's noise, to be sure of its frequency or that it's real.", "The remaining notes are on the crystal's structure and ground state.", "The ground state's Fermi level lies about 0.8 eV below a gap of about 0.8 eV, with 3 holes between them for every 21 atoms.", "The ground state leaves out spin–orbit coupling, which is strong on Ru, and can change or remove the moments, and with them the order and any gap."]}, "run_times": {"this_property": ["r²SCAN relaxation in a fixed cell, 11 runs (21 atoms, 378 k-points, spin-polarised): from 2.0 min (2 steps) to 4.9 min (7 steps) on 16 vCPUs (AMD EPYC), summing to 38 min.", "r²SCAN finite-difference Γ-point phonons with their ground state, 3 runs (21 atoms, 378 k-points, spin-polarised): 83 min to 2.0 h each on 16 vCPUs (AMD EPYC), summing to 4.8 h.", "Together these used 87 vCPU-hours."]}}